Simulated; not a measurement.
{"formula": "GaCrS3", "space_group": "C2/c", "property": "lattice thermal conductivity", "of": {"temperature_K": 300}, "method": {"name": "the phonons' Boltzmann equation with three-phonon, four-phonon and isotope scattering but none by spins, and wave-like tunnelling between branches, on forces from r²SCAN", "program": "The DFT code, phono3py 4.13 and FourPhonon 1.3, with our own scripts for the force constants", "known_error": "In our test of r²SCAN near 300 K on 44 crystals that are bonded in three dimensions, it lay typically 13% above single crystals' measured values and 50% above polycrystals', and one in ten was off by a factor of 2. None of those was a metal or a magnet, or held hydrogen."}, "notes": ["The crystal is taken as perfectly ordered, and any mixing of its elements on one kind of site, as in a solid solution, would usually lower the conductivity, and greatly if their masses differ widely.", "The conductivity is a mean over directions, for the perfect lattice as it is at 0 K, whether or not that survives to this temperature.", "The force constants were fitted to the forces in 36 randomly displaced supercells, with Born charges found by perturbation theory with PBEsol+U, on the crystal as relaxed in that, with a U of 2.8 eV on Cr.", "The strongest bonds set the cubic forces' share, which says little of a loosely held atom.", "The carriers' medians are weighted by the heat that each mode carries, and that of the free path needn't be the product of the other two. These medians follow whichever modes still carry the heat, so more scattering can raise them.", "Branches are counted from the lowest at each wavevector.", "The phonons' mesh has 350 wavevectors, and a listed mode's share of the heat is that of all its equivalent wavevectors together. The modes nearest Γ also stand for the longer waves that the mesh misses, so their shares, and those of the lowest frequencies, depend on the mesh.", "Tunnelling between branches is in the conductivity, and is left out of the shares of the heat and of the medians.", "An element's sites are numbered in the order in which the structure lists them.", "The heat capacity and the diffusivity too are the vibrations' alone.", "Wavevectors q are in the reciprocal axes of the conventional cell.", "The remaining notes are on the crystal's structure and ground state.", "r²SCAN can choose the wrong magnetic order, or give one to a crystal that really has none."], "caution": "The crystal's structure or ground state is in some doubt; see the notes after the results.", "structure": {"cell": {"a": 11.558, "b": 10.629, "c": 6.221, "beta": 100.23}, "sites": [["Ga", "8f", 0.1822, 0.0939, 0.2981], ["Cr", "4e", 0, 0.4107, 0.25], ["Cr", "4e", 0, 0.7571, 0.25], ["S", "8f", 0.1097, 0.4129, 0.6215], ["S", "8f", 0.122, 0.267, 0.1023], ["S", "8f", 0.1273, 0.0899, 0.6276]], "relaxed_in": "r²SCAN", "starting_structure": "a calculated one from the Alexandria database"}, "values": {"conductivity_W_per_m_K": 7.4, "conductivity_by_axis_W_per_m_K": {"a": 6.0, "b": 6.8, "c": 9.4}, "isotopically_pure_conductivity_W_per_m_K": 7.4, "conductivity_in_100_nm_grains_W_per_m_K": 3.0, "conductivity_by_axis_within_one_100_nm_grain_W_per_m_K": {"a": 2.3, "b": 2.6, "c": 3.9}, "frequency_below_which_heat_is_carried_in_100_nm_grains_cm-1": {"50%": 62, "90%": 170}, "percent_of_heat_by_the_lowest_three_branches_in_100_nm_grains": 70, "lattice_thermal_diffusivity_mm2_per_s": 3.8, "isochoric_heat_capacity_MJ_per_m3_K": 1.94, "heat_carriers": {"median_free_path_nm": 220, "median_speed_km_per_s": 3.4, "median_lifetime_ps": 47, "percent_of_heat_capacity_that_carries_half_the_heat": 0.25}, "frequency_below_which_heat_is_carried_cm-1": {"50%": 48, "90%": 98}, "percent_of_heat_by_frequency_cm-1": {"0 to 40": 43, "40 to 60": 28, "60 to 80": 17, "80 to 100": 3, "100 to 120": 2, "120 to 140": 2, "140 to 160": 2, "over 160": 4}, "percent_of_heat_by_branch": {"1": 22, "2": 37, "3": 29, "4": 0, "5": 1, "6": 1, "7 to 60": 11}, "modes_that_carry_the_most_heat": [{"branch": 3, "at": "q = (0, 1/5, 0)", "equivalent_wavevectors": 2, "frequency_cm-1": 39, "speed_km_per_s": 6.0, "lifetime_ps": 85, "percent_of_heat": 4.7}, {"branch": 3, "at": "q = (0, 0, 1/7)", "equivalent_wavevectors": 2, "frequency_cm-1": 49, "speed_km_per_s": 6.1, "lifetime_ps": 65, "percent_of_heat": 4.7}, {"branch": 2, "at": "q = (1/5, 1/5, 0)", "equivalent_wavevectors": 4, "frequency_cm-1": 30, "speed_km_per_s": 3.5, "lifetime_ps": 130, "percent_of_heat": 4.1}, {"branch": 3, "at": "q = (1/5, 0, −1/7)", "equivalent_wavevectors": 2, "frequency_cm-1": 56, "speed_km_per_s": 6.0, "lifetime_ps": 65, "percent_of_heat": 4.0}, {"branch": 2, "at": "q = (0, 0, 1/7)", "equivalent_wavevectors": 2, "frequency_cm-1": 29, "speed_km_per_s": 3.7, "lifetime_ps": 150, "percent_of_heat": 3.9}, {"branch": 3, "at": "q = (0, 1/5, 1/7)", "equivalent_wavevectors": 4, "frequency_cm-1": 62, "speed_km_per_s": 5.7, "lifetime_ps": 38, "percent_of_heat": 3.7}, {"branch": 3, "at": "q = (1/5, 0, 0)", "equivalent_wavevectors": 2, "frequency_cm-1": 35, "speed_km_per_s": 5.8, "lifetime_ps": 72, "percent_of_heat": 3.3}, {"branch": 2, "at": "q = (0, 1/5, 0)", "equivalent_wavevectors": 2, "frequency_cm-1": 24, "speed_km_per_s": 3.8, "lifetime_ps": 150, "percent_of_heat": 3.3}], "heat_capacity_weighted_anharmonic_linewidth_percent_of_frequency": 2.0, "cubic_forces_at_classical_thermal_displacements_percent_of_harmonic": 16, "four_phonon_percent_of_heat_carrying_phonons_scattering": 11, "tunnelling_percent_of_conductivity": 3}, "ground_state": {"method": "r²SCAN", "program": "dft", "energy_above_hull_meV_per_atom": 43, "magnetic_order": "antiferromagnetic"}, "notes_on_the_results": {"notes": ["The forces are those of the antiferromagnetic state that was calculated, at 0 K. Its spins then have less symmetry than the crystal, so the fit averages the force constants over their domains, and misses the harmonic forces by 0.4%. Heat that the spins carry is left out, and so is their scattering of phonons. That scattering would lower the lattice's part, above all where the spins are disordered. In our test at 300 K, MnF₂, MnO and MnTe, and NiO and Fe₂O₃ with a U, came out at 0.7 to 1.4 times their measured conductivities, but Cr₂O₃ at 3.4 times.", "The conductivity would be 18% higher without four-phonon scattering, and unchanged in the relaxation-time approximation.", "Our own correction for the longest sound waves, which phono3py's mesh samples poorly, gives 22% of the conductivity.", "The grains' walls are taken to scatter every phonon. The conductivity in grains includes 0.26 W/(m K) of tunnelling, which was calculated again with the walls' scattering added to the modes' widths. The values by axis within one grain include tunnelling.", "Tunnelling isn't calculated again for the mean values without four-phonon scattering and with one isotope of each element, but is held at 0.26 W/(m K).", "By the fitted force constants, the lowest optical mode at Γ is 89 cm⁻¹, with 57% of its kinetic energy on Ga, 31% on S (14% on S3 and 13% on S2) and 13% on Cr (10% on Cr2); and the lowest mode of the waves that double the cell, at q = (1/2, 1/2, 0), is 61 cm⁻¹, with 38% of its kinetic energy on Ga, 36% on S (18% on S1 and 11% on S2) and 26% on Cr (16% on Cr1 and 10% on Cr2). A mode can be low because its atoms are heavy, so these shares needn't show which atom is held most loosely.", "A separate calculation of its harmonic spectrum, by frozen waves, found no imaginary mode at its own wavevectors.", "The remaining notes are on the crystal's structure and ground state.", "The crystal lies 43 meV per atom above another structure of this formula, one built by analogy with a form of GaCrSe₃, in space group Pnma.", "Without a U, the gap in r²SCAN of a compound with moments on an open d shell can be several times too narrow."]}, "run_times": {"this_property": ["Drawing of randomly displaced supercells: 2 s on 4 vCPUs (AMD EPYC).", "r²SCAN single point, 40 runs (spin-polarised): from 40 s (160 atoms, 2 k-points) to 8.1 min (200 atoms, 2×2×2 k-mesh) on 16 vCPUs, summing to 91 min.", "PBEsol+U single point, 3 runs (40 atoms, spin-polarised): from 11 s (18 k-points) to 52 s (64 k-points) on 16 vCPUs (Intel Xeon), summing to 1.7 min.", "PBEsol+U relaxation (40 atoms, 30 k-points, spin-polarised, 6 steps): 43 s on 16 vCPUs (Intel Xeon).", "PBEsol+U single point with band energies, 4 runs (40 atoms, 60 k-points, spin-polarised): from 52 s (bands at 15 k-points) to 2.9 min (bands at 139 k-points) on 16 vCPUs (Intel Xeon), summing to 6.5 min.", "PBEsol+U DFPT permittivity and Born charges with their ground state (40 atoms, 32 k-points, further k-points of its own for the field's response, spin-polarised): 15 min on 16 vCPUs (Intel Xeon).", "phono3py and FourPhonon, phonon Boltzmann transport with three-phonon scattering and randomly sampled four-phonon processes, after a fit of force constants to given forces (20 atoms, 350 three-phonon q-points): 5.3 min on 16 vCPUs (AMD EPYC).", "Together these used 32 vCPU-hours."]}}